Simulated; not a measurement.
{"formula": "Ag2ZnSnTe4", "space_group": "I-4", "property": "surface energy and band edges", "of": {"face": "(1 0 1)", "terminations": ["half a plane of Ag, with Te at 0.72 Å beneath it as cut", "half a plane of Ag, with Te at 0.63 Å beneath it as cut"]}, "method": {"name": "r²SCAN+rVV10 on a slab", "program": "dft"}, "notes": ["The cut leaves half of one plane on each side, and a face that ends in a whole plane can have very different values.", "The cut breaks 6.7 Ag–Te (2.76 to 2.78 Å) and 2.2 Zn–Te (2.63 Å) bonds per nm², for the two new faces together.", "The slab's two sides differ, so its energy and stress are their means, and any pair of numbers is in the order of the terminations.", "The slab is bare and stoichiometric. A learned potential (PET-OMat) chose its cut.", "The values leave out spin–orbit coupling.", "The remaining notes are on the crystal's structure and ground state.", "The ground state's two gaps alone don't show whether spin–orbit coupling has inverted the bands.", "r²SCAN+rVV10 puts Cu's and Ag's filled d levels too high, so such a compound's gap is typically 0.6 to 1.1 eV too narrow, and can close.", "With spin–orbit coupling a gap in r²SCAN+rVV10 is usually too narrow, unless the bands are inverted, so it needn't be nearer the real one than the gap without."], "caution": "Some of these results are doubtful; see the notes after them.", "values": {"mean_surface_energy_J_per_m2": null, "ionisation_energy_eV": null, "electron_affinity_eV": null}, "structure": {"cell": {"a": 6.388, "c": 12.38}, "sites": [["Ag", "2a", 0, 0, 0], ["Ag", "2c", 0, 0.5, 0.25], ["Zn", "2b", 0, 0, 0.5], ["Sn", "2d", 0, 0.5, 0.75], ["Te", "8g", 0.241, 0.2419, 0.3806]], "relaxed_in": "r²SCAN+rVV10", "starting_structure": "a calculated one, made by putting other elements into a structure from the Materials Project or the Crystallography Open Database and relaxing it with the learned potential PET-OMat", "slab": {"atoms": 64, "thickness_A": 22.7, "surface_cell": {"a": 7.66, "b": 11.85, "gamma": 101.4}}}, "ground_state": {"method": "r²SCAN+rVV10", "program": "dft", "energy_above_hull_meV_per_atom": 18, "magnetic_order": "none"}, "notes_on_the_results": {"notes": ["As cut, the slab seems to have an electric field inside, from a polar cut or from charge that passes between its sides, and it wasn't relaxed. Another termination of this face needn't have one. Such a field tilts a slab's levels, and makes its energy depend on its thickness. So its figures are unreliable, and none is given as a value."], "on_the_method": {"known_error": "None applies, since it gives no value."}}, "run_times": {"this_property": ["The learned potential PET-OMat, first guess at the structure, which DFT may not use (8 atoms): 8 s on 4 vCPUs (Intel Xeon).", "The learned potential PET-OMat, screening and relaxations of candidate slabs, 4 runs (at most 128 atoms): from 38 s (1 face) to 6.0 min (14 faces) on 16 vCPUs, summing to 9.6 min.", "r²SCAN+rVV10 single point, 33 runs: from 25 s (24 atoms, 9 k-points, cell with vacuum) to 7.6 min (80 atoms, 24 k-points, cell with vacuum) on 16 vCPUs, summing to 69 min.", "r²SCAN+rVV10 single point, 5 runs (8 atoms): from 32 s (128 k-points) to 5.0 min (891 k-points) on 4 vCPUs, summing to 7.6 min.", "r²SCAN+rVV10 relaxation in a fixed cell (24 atoms, 9 k-points, cell with vacuum, 10 steps): 4.3 min on 4 vCPUs (Intel Xeon 6975P-C).", "r²SCAN+rVV10 relaxation in a fixed cell, 4 runs (cell with vacuum): from 60 s (24 atoms, 25 k-points, 5 steps) to 2.5 min (40 atoms, 25 k-points, 5 steps) on 16 vCPUs (AMD EPYC), summing to 7.5 min.", "HSE06 single point with band energies (8 atoms, 75 k-points, bands at 1 k-point): 34 s on 16 vCPUs (AMD EPYC).", "HSE06 single point, 2 runs: 99 s (8 atoms, 75 k-points) and 17 min (24 atoms, 9 k-points, cell with vacuum) on 16 vCPUs (AMD EPYC).", "HSE06 single point (48 atoms, 4 k-points, cell with vacuum): 53 min on 32 vCPUs (AMD EPYC).", "r²SCAN+rVV10 single point with band energies (8 atoms, 75 k-points, bands at 1 k-point): 11 s on 4 vCPUs (AMD EPYC).", "r²SCAN+rVV10 single point with band energies (64 atoms, 16 k-points, bands at 14 k-points, cell with vacuum): 2.5 min on 16 vCPUs (AMD EPYC).", "Together these used 58 vCPU-hours.", "These runs were for 8 cuts of its faces together."]}}